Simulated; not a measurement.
{"material": "amorphous SiO₂/largely crystalline HfO₂ with an oxide layer of 75% Ge and 25% Al", "family": "dipole layers between amorphous silica and largely crystalline hafnia", "design": {"dopant": "Ge", "codopant": "Al", "share": 25}, "added_cations_1e14_per_cm2": {"Al": 1.81, "Ge": 5.44}, "method": "Learned potentials made this structure. NEP89 quenched the two films, and PET-MAD relaxed them, and then, with every mass set to 25 u, melted the middle of the stack at 5000 K, held it at 3200 K for 4.5 ps, cooled it to 1400 K in 9 ps and then to 100 K, and relaxed it. r²SCAN at 500 eV (PAW, Γ point, dipole correction) then relaxed it for up to 12 steps, towards 0.12 eV/Å. Atoms tagged 0 stayed where the potentials put them, and those tagged 2 moved as one body. The undoped stacks' and crystalline oxides' values were calculated beforehand in the DFT code, with the same PAW files. A threshold shift is the vacuum step of a blank, which is the same stack with a layer of HfO₂, less this stack's.", "check_against_measurements": "This method missed its check: for six elements, differences between mean shifts were 0.32 V off, where 0.25 was allowed and predicting no change gives 0.44. That supports a large change's direction, and not its size. The other quantities are unchecked. Measured with Al alone, in other stacks: +40 mV for each 10¹⁴/cm² (Suarez-Segovia et al., IEEE Electron Device Letters), and +0.12 V for 0.56 nm of its oxide (Zheng et al., IEEE Transactions on Electron Devices, 2022). No measured shift was compared for Ge.", "limits": "There is no silicon channel, gate metal or fixed charge, and the layer was put at the interface by hand. The potentials have no explicit long-range electrostatics. PET-MAD's energies favour large dipoles more than r²SCAN's do, so it probably exaggerates differences between layers. The slab's free faces can set its gap. The melt's height is fixed by an assumed volume for each oxide, which the added thickness mostly repeats.", "note": "This is one small glass. Its step scatters from glass to glass by 0.6 to 1.2 V, depending on the layer, so only the mean of many is a prediction. A state's shares are as the DFT code divides it among the atoms, and another division would give other shares.", "zero_of_the_shifts": "The blank only adds HfO₂ to HfO₂, which should shift nothing, yet its vacuum step lies 0.26 ± 0.05 V from that of the stack with no layer, for an unknown cause. So the zero of these shifts is unsure by about that much, and those from the blank were mostly more negative than the measured ones.", "threshold_shift_of_all_cells_V": {"mean": 0.017, "standard_error": 0.077, "cells": 126, "mean_from_the_stack_with_no_layer": 0.277}, "r2SCAN": {"vacuum_step_hafnia_less_silica_eV": -1.273, "slab_gap_eV": 4.111, "highest_filled_state_shares": {"O": 0.96, "Si": 0.0, "Hf": 0.04, "Ge": 0.0, "Al": 0.0}, "lowest_empty_state_shares": {"O": 0.52, "Si": 0.01, "Hf": 0.33, "Ge": 0.12, "Al": 0.01}, "threshold_shift_V": -0.353, "largest_force_left_eV_per_angstrom": 0.115, "dopants": {"Al": {"effective_coordination_number": 3.94, "oxygen_bond_angstrom": 1.771, "share_of_its_oxygens_on_Si": 0.0, "share_of_its_oxygens_on_Hf": 0.62}, "Ge": {"effective_coordination_number": 3.9, "oxygen_bond_angstrom": 1.748, "share_of_its_oxygens_on_Si": 0.39, "share_of_its_oxygens_on_Hf": 0.48}}, "Si_O_Si_bridges": 41, "oxygens_on_one_Si": 14, "O_O_bonds": 0}, "structure_from_the_learned_potentials": {"cell_angstrom": [10.5, 10.5, 29.0], "elements": "O Si O O O O O O O O O O O Si Si Si O O Si Si O O O O Si Si O Si Si O Si O Si O O O O Si O Si Si O O O Si O O O O O Si O O O O O O O Si O Si O Si O O Si Si Si Si O O O O Hf O O O Hf O O O Hf O O Hf O O Hf Hf O O Hf O O O O Hf O O O O Hf Hf O Hf O Hf Hf O Hf O O O Hf O O Hf O O Hf O O O Hf Hf O Hf O O O O Hf Hf O O Hf O O O O O Hf O O Ge Al Ge Ge O Ge O O O Al O Ge O O Ge O O O O O O O O", "tags": "10011000111011110011001000001110011011000111110101101001111000011100110012112122211122112221111112212122222121121222112122112111221221122111222111111111111111111111111", "positions_angstrom": [[9.104, 9.176, 12.724], [8.002, 7.991, 6.084], [7.133, 3.147, 7.454], [7.737, 6.682, 9.578], [2.745, 2.777, 12.762], [8.863, 3.274, 5.547], [6.727, 7.056, 5.697], [1.797, 2.548, 8.534], [9.651, 5.536, 13.837], [7.712, 4.099, 19.799], [5.206, 7.701, 9.222], [3.029, 1.208, 6.62], [0.827, 9.672, 11.538], [4.874, 9.171, 12.432], [9.744, 3.113, 11.781], [3.197, 6.548, 12.748], [7.755, 9.486, 5.422], [6.931, 1.698, 5.198], [5.982, 2.956, 15.863], [5.124, 5.813, 15.202], [6.109, 5.636, 7.83], [7.339, 0.576, 7.558], [3.075, 6.075, 11.193], [2.779, 5.827, 8.435], [5.842, 5.8, 6.243], [6.678, 1.872, 8.325], [9.803, 2.257, 8.002], [6.895, 0.259, 5.999], [4.266, 8.959, 9.555], [1.504, 3.782, 15.293], [0.23, 5.871, 12.643], [10.271, 7.116, 8.215], [10.006, 3.238, 6.684], [10.376, 7.152, 11.756], [5.362, 2.429, 11.678], [5.298, 10.439, 6.002], [5.232, 5.368, 10.086], [6.931, 2.042, 11.445], [10.113, 4.796, 7.13], [2.876, 5.554, 6.836], [8.895, 7.682, 8.873], [7.107, 1.811, 9.852], [8.106, 3.16, 11.753], [3.672, 8.115, 12.708], [10.021, 8.704, 11.496], [10.378, 2.312, 10.522], [8.03, 8.326, 7.668], [3.325, 3.676, 10.147], [1.516, 6.285, 6.25], [9.159, 7.651, 15.692], [1.826, 10.197, 10.366], [4.183, 9.732, 8.167], [7.321, 0.751, 12.344], [0.881, 2.665, 6.035], [4.234, 6.1, 6.112], [9.303, 8.734, 10.038], [4.241, 5.884, 13.818], [4.682, 0.034, 13.29], [3.588, 5.25, 9.882], [3.01, 3.944, 6.642], [10.464, 6.344, 6.791], [6.355, 4.455, 5.427], [4.367, 0.51, 7.205], [0.011, 4.561, 11.719], [0.844, 0.274, 9.195], [6.163, 6.392, 9.233], [2.219, 2.569, 6.954], [7.271, 3.165, 5.842], [0.434, 1.848, 9.087], [4.96, 9.618, 10.872], [9.401, 7.14, 5.785], [5.075, 1.674, 8.108], [0.491, 8.742, 17.886], [9.135, 10.084, 23.374], [5.791, 8.234, 17.934], [3.284, 8.187, 17.698], [5.635, 8.62, 21.981], [9.29, 2.72, 19.47], [2.135, 0.843, 21.794], [2.136, 3.368, 21.983], [7.385, 0.877, 23.75], [7.287, 8.363, 16.576], [0.173, 0.994, 15.585], [5.95, 4.431, 15.202], [7.384, 7.502, 22.271], [3.883, 6.128, 23.742], [3.999, 5.662, 16.471], [1.979, 1.108, 19.364], [2.135, 10.085, 23.376], [3.886, 8.936, 23.802], [9.133, 0.838, 21.791], [8.7, 1.007, 16.197], [7.121, 1.845, 20.047], [5.066, 0.195, 18.924], [7.675, 9.899, 14.988], [7.528, 9.519, 20.15], [5.802, 3.63, 19.312], [3.885, 0.878, 23.746], [2.135, 8.618, 21.984], [3.855, 7.465, 20.154], [5.636, 6.094, 21.789], [2.284, 4.241, 19.887], [3.885, 2.253, 22.275], [9.135, 3.363, 21.986], [5.635, 4.837, 23.371], [7.382, 3.688, 23.801], [3.883, 7.504, 22.273], [1.411, 2.304, 14.092], [7.384, 8.936, 23.798], [4.533, 6.607, 18.482], [1.323, 8.899, 15.358], [0.386, 3.685, 23.801], [8.432, 7.521, 18.247], [5.636, 10.086, 23.374], [9.136, 8.615, 21.983], [0.382, 6.126, 23.751], [2.019, 8.079, 19.348], [4.21, 4.817, 19.654], [9.138, 6.087, 21.79], [9.402, 9.243, 19.241], [2.129, 6.092, 21.792], [3.886, 3.687, 23.8], [2.2, 5.955, 18.626], [2.13, 4.865, 16.805], [0.384, 7.498, 22.276], [4.683, 2.217, 15.188], [8.371, 5.541, 18.473], [8.351, 9.972, 17.445], [0.386, 8.934, 23.802], [7.384, 6.129, 23.742], [0.598, 6.18, 16.288], [2.134, 4.836, 23.374], [7.384, 2.25, 22.276], [0.727, 2.658, 20.213], [5.772, 2.977, 17.48], [0.385, 2.25, 22.275], [5.635, 3.37, 21.98], [8.945, 2.266, 17.647], [2.682, 8.871, 9.946], [10.409, 0.494, 19.292], [5.638, 0.844, 21.794], [9.135, 4.835, 23.374], [0.383, 0.875, 23.746], [4.948, 9.976, 16.105], [9.475, 5.899, 15.492], [4.475, 9.509, 17.747], [1.542, 10.444, 16.077], [4.348, 0.551, 14.909], [1.696, 6.184, 13.306], [6.321, 0.238, 20.071], [10.206, 2.364, 13.137], [2.602, 9.862, 19.748], [6.153, 7.024, 15.499], [0.324, 7.948, 16.378], [8.472, 5.018, 16.537], [3.631, 2.412, 11.316], [2.46, 0.498, 17.427], [0.186, 7.884, 20.192], [7.575, 9.773, 13.238], [2.147, 3.372, 18.093], [6.276, 5.521, 18.425], [10.036, 4.537, 18.946], [6.339, 8.587, 12.842], [7.305, 2.157, 15.425], [3.559, 2.418, 20.123], [2.851, 0.9, 10.801], [2.564, 0.671, 14.761]]}, "structure_after_r2SCAN": {"cell_angstrom": [10.5, 10.5, 29.0], "elements": "O Si O O O O O O O O O O O Si Si Si O O Si Si O O O O Si Si O Si Si O Si O Si O O O O Si O Si Si O O O Si O O O O O Si O O O O O O O Si O Si O Si O O Si Si Si Si O O O O Hf O O O Hf O O O Hf O O Hf O O Hf Hf O O Hf O O O O Hf O O O O Hf Hf O Hf O Hf Hf O Hf O O O Hf O O Hf O O Hf O O O Hf Hf O Hf O O O O Hf Hf O O Hf O O O O O Hf O O Ge Al Ge Ge O Ge O O O Al O Ge O O Ge O O O O O O O O", "tags": "10011000111011110011001000001110011011000111110101101001111000011100110012112122211122112221111112212122222121121222112122112111221221122111222111111111111111111111111", "positions_angstrom": [[8.997, 9.291, 12.653], [8.002, 7.991, 6.084], [7.133, 3.147, 7.454], [7.731, 6.686, 9.576], [2.644, 2.858, 12.759], [8.863, 3.274, 5.547], [6.727, 7.056, 5.697], [1.797, 2.548, 8.534], [9.5, 5.691, 13.751], [7.478, 4.294, 19.701], [5.188, 7.715, 9.254], [3.029, 1.208, 6.62], [0.77, 9.73, 11.531], [4.766, 9.295, 12.411], [9.664, 3.22, 11.718], [3.083, 6.688, 12.685], [7.755, 9.486, 5.422], [6.931, 1.698, 5.198], [5.761, 3.104, 15.807], [4.929, 5.96, 15.158], [6.109, 5.636, 7.83], [7.339, 0.576, 7.558], [3.045, 6.202, 11.138], [2.779, 5.827, 8.435], [5.842, 5.8, 6.243], [6.678, 1.872, 8.325], [9.803, 2.257, 8.002], [6.895, 0.259, 5.999], [4.24, 8.979, 9.561], [1.305, 3.97, 15.193], [0.112, 5.981, 12.582], [10.271, 7.116, 8.215], [10.006, 3.238, 6.684], [10.252, 7.241, 11.678], [5.293, 2.534, 11.638], [5.298, 10.439, 6.002], [5.207, 5.376, 10.08], [6.861, 2.154, 11.419], [10.113, 4.796, 7.13], [2.876, 5.554, 6.836], [8.895, 7.682, 8.873], [7.074, 1.811, 9.852], [8.03, 3.291, 11.655], [3.545, 8.26, 12.669], [9.94, 8.801, 11.451], [10.358, 2.386, 10.509], [8.03, 8.326, 7.668], [3.236, 3.747, 10.183], [1.516, 6.285, 6.25], [8.883, 7.811, 15.587], [1.794, 10.244, 10.377], [4.183, 9.732, 8.167], [7.256, 0.902, 12.359], [0.881, 2.665, 6.035], [4.234, 6.1, 6.112], [9.258, 8.813, 9.977], [4.113, 6.022, 13.746], [4.551, 0.181, 13.227], [3.56, 5.297, 9.885], [3.01, 3.944, 6.642], [10.464, 6.344, 6.791], [6.355, 4.455, 5.427], [4.367, 0.51, 7.205], [-0.071, 4.666, 11.662], [0.814, 0.304, 9.2], [6.148, 6.402, 9.236], [2.219, 2.569, 6.954], [7.271, 3.165, 5.842], [0.424, 1.878, 9.095], [4.918, 9.698, 10.847], [9.401, 7.14, 5.785], [5.075, 1.674, 8.108], [0.227, 8.95, 17.771], [8.871, 10.254, 23.26], [5.54, 8.426, 17.883], [3.037, 8.362, 17.583], [5.37, 8.79, 21.867], [9.053, 2.925, 19.363], [1.871, 1.013, 21.68], [1.871, 3.539, 21.868], [7.121, 1.048, 23.636], [7.028, 8.57, 16.517], [-0.012, 1.157, 15.515], [5.749, 4.579, 15.156], [7.12, 7.672, 22.156], [3.619, 6.298, 23.628], [3.766, 5.828, 16.388], [1.735, 1.287, 19.242], [1.871, 10.256, 23.261], [3.622, 9.106, 23.688], [8.869, 1.008, 21.677], [8.503, 1.181, 16.114], [6.86, 2.04, 19.94], [4.808, 0.398, 18.815], [7.52, 10.062, 14.924], [7.266, 9.721, 20.055], [5.556, 3.832, 19.236], [3.621, 1.048, 23.631], [1.871, 8.789, 21.869], [3.593, 7.65, 20.044], [5.371, 6.265, 21.675], [2.035, 4.423, 19.788], [3.62, 2.423, 22.161], [8.87, 3.534, 21.872], [5.371, 5.007, 23.257], [7.118, 3.858, 23.686], [3.619, 7.674, 22.158], [1.257, 2.438, 14.063], [7.12, 9.106, 23.683], [4.288, 6.79, 18.382], [1.052, 9.03, 15.24], [0.122, 3.855, 23.686], [8.183, 7.711, 18.16], [5.372, 10.257, 23.26], [8.872, 8.785, 21.868], [0.118, 6.296, 23.636], [1.766, 8.264, 19.237], [3.95, 5.001, 19.54], [8.874, 6.258, 21.676], [9.146, 9.441, 19.163], [1.865, 6.262, 21.678], [3.621, 3.857, 23.686], [1.944, 6.148, 18.528], [1.882, 5.056, 16.716], [0.12, 7.668, 22.162], [4.462, 2.363, 15.133], [8.121, 5.731, 18.376], [8.105, 10.177, 17.382], [0.121, 9.105, 23.688], [7.12, 6.299, 23.628], [0.333, 6.359, 16.209], [1.87, 5.006, 23.26], [7.12, 2.421, 22.162], [0.478, 2.841, 20.103], [5.539, 3.139, 17.417], [0.121, 2.42, 22.16], [5.37, 3.54, 21.866], [8.736, 2.448, 17.546], [2.651, 8.923, 9.946], [10.175, 0.675, 19.194], [5.373, 1.014, 21.679], [8.871, 5.005, 23.26], [0.118, 1.046, 23.632], [4.775, 10.122, 16.031], [9.227, 6.067, 15.391], [4.217, 9.691, 17.666], [1.329, 10.556, 15.979], [4.166, 0.695, 14.836], [1.579, 6.314, 13.219], [6.058, 0.437, 19.961], [10.068, 2.488, 13.098], [2.376, 10.044, 19.619], [5.933, 7.182, 15.47], [0.035, 8.124, 16.282], [8.225, 5.192, 16.44], [3.554, 2.479, 11.337], [2.245, 0.665, 17.312], [-0.068, 8.071, 20.079], [7.477, 9.893, 13.189], [1.896, 3.562, 17.989], [6.03, 5.699, 18.336], [9.79, 4.727, 18.823], [6.224, 8.718, 12.84], [7.073, 2.294, 15.363], [3.303, 2.597, 20.022], [2.8, 0.957, 10.814], [2.383, 0.761, 14.672]]}, "run_times": ["melt and quench of 2 cells with the learned potential PET-MAD, 64 runs (167 atoms): 1,915 to 5,042 s each on 4 vCPUs (AMD EPYC, Intel Xeon).", "r²SCAN relaxation, 128 runs (167 atoms): 102 to 1,306 s each on 16 vCPUs (AMD EPYC, Intel Xeon).", "HSE06 single point, 4 runs (167 atoms): 376 to 426 s each on 16 vCPUs (AMD EPYC)."]}